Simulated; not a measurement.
{"formula": "CsAlF4", "space_group": "P-62m", "property": "second-order optical susceptibility", "method": {"name": "r²SCAN perturbation theory to third order, for the electrons at low frequency with the ions held", "program": "The DFT code, with our own scripts for the figures over directions", "known_error": "In our tests on 17 crystals with gaps over 1.5 eV in r²SCAN, a main entry was typically 15% from the one measured with infrared light and at worst 3 times it, in NaNO₂, and small entries were far rougher."}, "notes": ["The response has local fields but no excitons, and keeps r²SCAN's own gap, which is about 8.1 eV on its k-mesh, though a mesh can miss the band edges.", "d is half of χ⁽²⁾, in Voigt's notation with x along a and z along c. Symmetry, and Kleinman's at low frequency, gives the entries that aren't listed, and all change sign in the inverted crystal.", "A powder's d is Kurtz and Perry's root mean square over orientations, which ignores phase matching. The largest d is a size, without its sign.", "Miller's ratio is the powder's d over the cube of the mean linear susceptibility.", "The remaining notes are on the crystal's structure and ground state.", "The gap of a halide in r²SCAN is typically 25 to 35% too narrow, by our tests."], "values": {"powder_d_pm_per_V": 0.17, "largest_d_with_pump_and_harmonic_polarised_alike_pm_per_V": 0.24, "light_polarised_for_that_d": "along a", "d_pm_per_V": {"d11": 0.24}, "refractive_indices_for_light_polarised": {"across c": 1.435, "along c": 1.458}, "miller_ratio_pm_per_V": 0.133}, "structure": {"cell": {"a": 9.467, "c": 3.717}, "sites": [["Cs", "3f", 0.4305, 0, 0], ["Al", "3g", 0.7828, 0, 0.5], ["F", "3f", 0.7908, 0, 0], ["F", "3g", 0.1546, 0, 0.5], ["F", "6k", 0.1572, 0.7357, 0.5]], "relaxed_in": "r²SCAN", "starting_structure": "a measured one from the Crystallography Open Database"}, "ground_state": {"method": "r²SCAN", "program": "dft", "energy_above_hull_meV_per_atom": 0, "magnetic_order": "none"}, "run_times": {"this_property": ["r²SCAN DFPT Raman tensors and χ⁽²⁾ with their ground state (18 atoms, 20 k-points, further k-points of its own for the field's response): 53 s on 16 vCPUs (Intel Xeon)."]}}